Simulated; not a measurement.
{"formula": "La6RhAg2C", "space_group": "P2_1/c", "property": "Bader charges", "method": {"name": "r²SCAN, with Bader's analysis of the density", "program": "our DFT code", "known_error": "In our tests on over 100 crystals, our DFT code's and VASP's mean charges of an element differed by 0.01 e in the median, and by about 0.3 e at most, in perchlorates, where our DFT code's match a calculation with all the electrons."}, "notes": ["A Bader charge is not an oxidation state: in a salt it's usually smaller, and in an alloy it also counts how the atoms share the space.", "Our own script averages the atoms' charges, and gives any maximum of the density on a bond between two like atoms of a non-metal or metalloid to those atoms.", "Electrons between the atoms, as in an electride, count as an atom's unless the density has a maximum there."], "structure": {"cell": {"a": 7.149, "b": 7.717, "c": 12.672, "beta": 123.23}, "sites": [["La", "4e", 0.1453, 0.1841, 0.4434], ["La", "4e", 0.2759, 0.7051, 0.448], ["La", "4e", 0.3703, 0.0232, 0.2607], ["Rh", "2a", 0, 0, 0], ["Ag", "4e", 0.2116, 0.0853, 0.7523], ["C", "2d", 0.5, 0, 0.5]], "relaxed_in": "r²SCAN", "starting_structure": "a calculated one from the Alexandria database"}, "values": {"mean_charges_e": {"La": 1.2, "Rh": -1.74, "Ag": -1.71, "C": -2.03}, "mean_basin_volumes_Å3": {"La": 27.6, "Rh": 30.6, "Ag": 38.5, "C": 19.0}}, "ground_state": {"method": "r²SCAN", "program": "our DFT code", "energy_above_hull_meV_per_atom": 50, "magnetic_order": "none"}, "run_times": {"this_property": ["Our DFT code, r²SCAN single point with Bader charges (20 atoms, 160 k-points): 72 s on 16 vCPUs (Intel Xeon)."]}}